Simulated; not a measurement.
{"fragment": "O", "formula": "O", "covered_by": "O*, 16 in the cell, or 15.0 a nm²", "face": "Rh(211)", "about": "Part of a network of reactions for the thermal atomic layer deposition of Rh on itself. The slab was cut from the crystal at rev-vdW-DF2's lattice (a = 3.811 Å), and is 8.4 Å thick, with its lowest 50% of atoms held. It has (111) terraces three atoms wide, between (100) steps. In rev-vdW-DF2's tests of this slab with Cl, CO and an adatom, a finer k-mesh than the energies' moved an energy of adsorption by up to 0.02 eV (1.3%), a wider cell (where the site was the same) by 0.006 eV (0.4%), and more held layers by 0.03 eV (1.7%), where the percentages are of those energies' mean size. The clean slab has no moment in rev-vdW-DF2, but r²SCAN+rVV10 has a magnetic state that is 2 meV an atom lower, which isn't used.", "method": "Plane-wave PAW DFT in our DFT code. rev-vdW-DF2 made the structures and vibrations, from starts that learned potentials proposed, and r²SCAN+rVV10, optB88-vdW and RPBE are single points on those structures. optB88-vdW is close kin to rev-vdW-DF2, so their agreement shows little. RPBE has no dispersion, so it binds large fragments too weakly, to the slab and to each other. A star marks what is adsorbed. Energies are electronic, with no zero-point energy unless they say so. PET-MAD ran with D3 dispersion. The slab is Rh72, with its lowest 36 atoms held, in a cell of 1.07 nm² by 22.5 Å, with a dipole correction. Its k-mesh is 2×2 shifted for structures and 3×3 for energies, which are extrapolated from a Gaussian smearing of 0.2 eV. Each energy had a search for lower electronic states. rev-vdW-DF2's also tested for a magnet, and the other methods have spin only where it found one. In a bond or a structure the slab's atoms are marked (s) and the layer's (l), and z is from the slab's highest atom under the layer alone. Atoms count as bonded within 1.22 times the sum of their covalent radii plus 0.1 Å, and hollows of different stacking aren't told apart. Wavenumbers are with the slab held still, so by the reduced mass the stretch of a bond to one of its atoms is too low, by up to about half where that atom is much the lighter. The layer is held still too, so the stretch of a heavy atom's bond to one of its light atoms can be several times too low. The layer's copies are spectators, and whatever the equation names is added to them. Every structure has that same count, which stay whole on the slab but are arranged anew, and its energy is taken against the layer alone, as its own search arranged it, which needn't be the lowest way. What is added can squeeze the spectators into the rest of a small cell, which can cost more than on a wide face at this coverage. Only a metal atom that is added, bare or in a complex, may bond to spectators, and not if one of its ligands is their like. Any other bond to one counts as another species, and so as another step. Whether such a layer would form, or last at a process's temperature, isn't tested here.", "the_layer_alone_in_rev-vdW-DF2": {"copies_by_their_bonds": {"O to 3 Rh": 10, "O to 2 Rh": 4, "O to 4 Rh": 2}}, "known_errors": ["Against 9 binding energies of H, O and small molecules on Ru, Rh and Ir, derived from measurements, the mean absolute error was 0.33 eV (29% of the mean size) in rev-vdW-DF2, 0.49 (43%) in r²SCAN+rVV10, 0.33 (29%) in optB88-vdW and 0.29 (25%) in RPBE. In rev-vdW-DF2, all of them were too strong. RPBE's error is mostly that of NH₃ and two alkanes, which it binds too weakly or not at all. In rev-vdW-DF2, 7 differences between them of over 0.2 eV (0.61 on average) were 25% off, and 100% had the right sign. So rev-vdW-DF2 missed our pass mark (0.2 eV and 25%, with differences under 50% off and 85% right in sign). Trends between faces are barely tested. No measured case had a halogen, a precursor or a large ligand, or was on Mo or a compound.", "That check is of clean faces. Among spectators only two values were checked, water's binding among O on Ru and CO's barrier to burning among O on Rh (with 0.44 of a layer, against the measured 0.5), and the mean absolute error was 0.18 eV (20% of the mean size) in rev-vdW-DF2, 0.33 (37%) in r²SCAN+rVV10, 0.18 (21%) in optB88-vdW and 0.27 (30%) in RPBE. These are too few for a pass.", "A lower arrangement may exist. A fragment that is no step's reactant has seldom had such a start.", "Of 161 random states and tops on covered faces, a search twice as long from another seed found one lower by over 0.1 eV for 29 (18%), by 1.12 eV at most, and only a higher one for 25. It found one for 1 of the 2 that had none.", "In 14 random cases with no spin in the narrower cells, VASP's r²SCAN+rVV10 gave the saddles' heights over their two ends within 0.008 eV of this program's on average (1.0% of their mean size), and 0.04 eV at worst."], "search": "The learned potential PET-MAD relaxed 124 starts, and then 64 changes to the lowest. Some were set aside, as two spectators came within bonding distance (19 starts); it bonded to a spectator (16 starts); one of the slab's atoms left its site (3 starts). Another learned potential relaxed the lowest again. DFT relaxed 5 of the proposed structures.", "reaction": "H2O(g) → O* + H2(g)", "its_energy_eV": {"covered": {"rev-vdW-DF2": 1.96, "r²SCAN+rVV10": 1.96, "optB88-vdW": 1.97, "RPBE": 2.4, "range": "0.44 eV, 21% of their mean size (0.01 eV without RPBE)", "signs": "agree"}, "clean": {"rev-vdW-DF2": 0.09, "r²SCAN+rVV10": 0.11, "optB88-vdW": 0.03, "RPBE": 0.37}}, "rise_from_the_clean_face_eV": {"rev-vdW-DF2": 1.87, "r²SCAN+rVV10": 1.85, "optB88-vdW": 1.93, "RPBE": 2.03, "range": "0.18 eV, 9% of their mean size (0.08 eV without RPBE)", "signs": "agree"}, "in_rev-vdW-DF2": {"bonded": "O to 3 Rh", "bonded_on_the_clean_face": "O to 2 Rh", "bonds_to_the_slab_Å": {"O1–Rh(s)": [1.97, 1.97, 1.98]}, "bader_charge_e": -0.7, "work_function_eV": {"the_layer_alone": 6.7, "with_it": 6.96}, "wavenumbers_cm-1": "474 483 488", "to_the_nearest_spectators_Å": ["O1–O(l) 2.52", "O1–O(l) 2.72", "O1–O(l) 2.72"], "structure_Å": "O1 0.00 0.00 -0.64; Rh(s) -1.34 0.49 -2.00; Rh(s) 0.75 -1.22 -2.00; Rh(s) 1.20 1.48 -1.17; O(l) -1.21 -1.49 1.00; O(l) -2.08 1.75 -0.67; O(l) 2.13 -1.69 -0.67"}, "run_times": ["a search for a fragment's layers with the learned potential PET-MAD (97 atoms): 5,657 s on 16 vCPUs (AMD EPYC).", "anneals by molecular dynamics, and relaxations with a learned potential, and not DFT (88 atoms): 49 s on one shared H100.", "relaxations with a learned potential, and not DFT, 2 runs (88 to 89 atoms): 1 s each on one shared H100.", "rev-vdW-DF2 relaxation of a slab in our DFT code, 10 runs (88 to 89 atoms): 73 to 171 s each on 16 vCPUs (AMD EPYC, Intel Xeon).", "rev-vdW-DF2 single point on a slab in our DFT code, with a search for lower electronic states, 5 runs (88 to 89 atoms): 50 to 2,412 s each on 16 vCPUs (AMD EPYC, Intel Xeon).", "a search for a fragment's poses with the learned potential PET-MAD (73 atoms): 37 s on 16 vCPUs (AMD EPYC).", "a search for a fragment's poses among spectators with the learned potential PET-MAD (89 atoms): 807 s on 16 vCPUs (Intel Xeon).", "r²SCAN+rVV10 single point on a slab in our DFT code, with a search for lower electronic states, 2 runs (88 to 89 atoms): 231 to 255 s each on 16 vCPUs (AMD EPYC).", "optB88-vdW single point on a slab in our DFT code, with a search for lower electronic states, 2 runs (88 to 89 atoms): 56 to 108 s each on 16 vCPUs (AMD EPYC, Intel Xeon).", "RPBE single point on a slab in our DFT code, with a search for lower electronic states, 2 runs (88 to 89 atoms): 42 to 84 s each on 16 vCPUs (AMD EPYC, Intel Xeon).", "rev-vdW-DF2 force constants of an adsorbate by finite differences in our DFT code (89 atoms): 272 s on 16 vCPUs (Intel Xeon)."]}